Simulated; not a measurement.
{"formula": "HoPS4", "space_group": "I4_1/acd", "property": "elastic stiffness", "method": {"name": "r²SCAN, from the stresses under strains of about 1% with the atoms relaxed, at 0 K", "program": "our DFT code", "known_error": "In our tests of r²SCAN on semiconductors and insulators without moments, the bulk modulus was typically 6% from the measured one (167 crystals), and the shear modulus 4%, mostly too high (57)."}, "notes": ["The constants are the independent ones, in Voigt's notation, with x along a and y in the plane of a and b.", "The first three moduli are a polycrystal's, as Hill's means of Reuss's and Voigt's bounds, and they give the sound speeds and the Debye temperature. The hydrostatic bulk modulus is a single crystal's, in the limit of zero pressure. The minimum conductivity is Cahill's estimate of what vibrations alone would carry in the same solid fully disordered, at high temperature, and isn't the crystal's.", "An elastically stable crystal can still have unstable vibrations.", "With 4f held in the core, any softening from those electrons' order or their response to a strain is left out. In our tests on 19 such crystals of trivalent lanthanides, eight of them elements, the bulk modulus was typically 4% from the measured one.", "The remaining notes are on the crystal's structure and ground state.", "A real form can lie above another if it is made at high pressure or temperature. DFT can also misrank two forms, as r²SCAN puts rutile above anatase, and hcp Co above bcc.", "Ho is calculated as trivalent, with its 4f electrons held in the core, so their moment and levels are left out. Its PAW file is pslibrary's, regenerated with an added f projector that was set by agreement with VASP.", "The gap in r²SCAN is usually too narrow, but the 4f levels that are left out, above all Pr's and Tb's, can really lie inside a wide gap, and make the real one narrower still."], "values": {"bulk_modulus_GPa": 46.3, "shear_modulus_GPa": 26.0, "young_modulus_GPa": 65.7, "poisson_ratio": 0.26, "elastically_stable": true, "elastic_constants_GPa": {"C11": 68.3, "C12": 33.7, "C13": 28.5, "C33": 103, "C44": 28.2, "C66": 27.1}, "density_g_per_cm3": 3.96, "hydrostatic_bulk_modulus_GPa": 45.7, "bulk_modulus_bounds_GPa": [45.7, 46.8], "shear_modulus_bounds_GPa": [25.4, 26.6], "universal_anisotropy_index": 0.27, "bulk_over_shear_modulus": 1.78, "young_moduli_along_x_y_z_GPa": [49.4, 49.4, 87.3], "linear_compressibilities_along_x_y_z_per_TPa": [8.39, 8.39, 5.06], "longitudinal_sound_speed_km_per_s": 4.52, "transverse_sound_speed_km_per_s": 2.56, "mean_sound_speed_km_per_s": 2.85, "debye_temperature_K": 300, "minimum_lattice_thermal_conductivity_W_per_m_K": 0.67}, "structure": {"origin_choice": 2, "cell": {"a": 10.696, "c": 19.002}, "sites": [["Ho", "8a", 0, 0.25, 0.375], ["Ho", "8b", 0, 0.25, 0.125], ["P", "16e", 0.0375, 0, 0.25], ["S", "32g", 0.066, 0.0046, 0.8397], ["S", "32g", 0.0872, 0.1136, 0.0036]], "relaxed_in": "r²SCAN", "starting_structure": "a calculated one from the Materials Project"}, "ground_state": {"method": "r²SCAN", "program": "our DFT code", "energy_above_hull_meV_per_atom": 6, "magnetic_order_without_4f_moments": "none"}, "notes_on_the_results": {"notes": ["The remaining notes are on the crystal's structure and ground state.", "The crystal lies 6 meV per atom above another structure of this formula, one built by analogy with a form of LuPS₄, in space group P2_1/c."]}, "run_times": {"this_property": ["Our DFT code, r²SCAN relaxation in a fixed cell for the elastic constants, 5 runs (48 atoms, 16 k-points): from 24 s (3 steps) to 75 s (5 steps) on 16 vCPUs (Intel Xeon), summing to 4.0 min."]}}